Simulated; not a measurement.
{"formula": "Hf5PtZn4", "space_group": "P4/mmm", "property": "orbital make-up of the electronic states", "method": {"name": "r²SCAN, with Löwdin's projections of the states", "program": "our DFT code", "known_error": "In our tests on 61 crystals, our DFT code and VASP agreed within 0.05 eV on a centre and 1 point on a share nine times in ten, but another choice of orbitals often changes a share by 10 to 60% of itself, and typically moves a centre by 0.1 eV, or by 0.3 for an early metal's d and 0.7 for a metal's p."}, "notes": ["Our DFT code projects the states on free atoms' orbitals, made orthogonal by Löwdin's method, and our own script averages over energy, so counts and shares are approximate.", "A shell's centre is the mean energy of the middle 80% of its filled states, over all its element's atoms, and its marks are the means around their 10% and 90% points. Its count includes its share of the bonds, so a formally empty shell has one too.", "In our tests against measurement (in arXiv:1505.05245 and arXiv:2007.11150), r²SCAN put the d states of Zn and Cd 1.6 to 3.2 eV too high.", "Energies are from the Fermi level, and states are counted down to −12 eV, or −17 for Hf 5d and Zn 3d. A shell may have gaps between its marks, so its centre is a mean and needn't be a level. Weight in a distant band can pull a mark far out, and the centre too.", "Densities of states are of both spins, and are converged to about 5%, except beside narrow peaks and in dips. Those at the Fermi level are averaged over about 0.1 eV, so beside a steep edge they take in its tail.", "The rest of the states lies in shells that aren't named, such as most elements' outer s, or in no orbital, as between the atoms. Most metals' empty p shells aren't projected on, so their neighbours' counts and shares take in part of that weight.", "These states are calculated without spin–orbit coupling, which would split Hf 5d and Pt 5d."], "values": {"filled_shells": {"Hf 5d": {"electrons_per_atom": 3.4, "centre_eV": -2.4, "lower_mark_eV": -5.9, "upper_mark_eV": -0.5}, "Pt 5d": {"electrons_per_atom": 8.8, "centre_eV": -4.42, "lower_mark_eV": -5.7, "upper_mark_eV": -2.5}, "Zn 3d": {"electrons_per_atom": 9.9, "centre_eV": -7.62, "lower_mark_eV": -7.8, "upper_mark_eV": -7.4}}, "states_at_the_fermi_level_per_eV_per_atom": 0.5, "mean_states_per_eV_per_atom_in_ranges_from_the_fermi_level": {"−1.5 to 0 eV": 0.6, "−0.3 to 0 eV": 0.39, "0 to 0.3 eV": 0.6, "0 to 1.5 eV": 0.75}, "shares_at_the_fermi_level_percent": {"Hf 5d": 75, "Pt 5d": 8, "Zn 3d": 1, "the rest": 16}, "states_at_the_fermi_level_per_eV_per_atom_of_its_element": {"Hf 5d": 0.75, "Pt 5d": 0.43, "Zn 3d": 0.011}}, "structure": {"cell": {"a": 3.32, "c": 16.114}, "sites": [["Hf", "1a", 0, 0, 0], ["Hf", "2g", 0, 0, 0.1997], ["Hf", "2g", 0, 0, 0.4003], ["Pt", "1d", 0.5, 0.5, 0.5], ["Zn", "2h", 0.5, 0.5, 0.0997], ["Zn", "2h", 0.5, 0.5, 0.2978]], "relaxed_in": "r²SCAN", "starting_structure": "a calculated one from the Alexandria database"}, "ground_state": {"method": "r²SCAN", "program": "our DFT code", "energy_above_hull_meV_per_atom": 55, "magnetic_order": "none"}, "notes_on_the_results": {"notes": ["Within 1.5 eV of the Fermi level the density of states, per eV and atom and averaged over about 0.1 eV, is highest (0.92) at +0.65 eV. Within 1.5 eV of the Fermi level it is lowest (0.35) at −0.15 eV."]}, "run_times": {"this_property": ["Our DFT code, r²SCAN single point with density of states (10 atoms, 363 k-points, 1,600-point k-mesh for the density of states): 33 s on 16 vCPUs (Intel Xeon)."]}}